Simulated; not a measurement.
{"formula": "Ca2[B3O3(OH)6](OH)·3H2O", "space_group": "P-1", "property": "spin–orbit splittings at the band edges", "method": {"name": "r²SCAN with spin–orbit coupling", "program": "dft", "known_error": "In our tests on 11 semiconductors with no atom heavier than tellurium, r²SCAN's split-off energies were typically 5% under the measured ones (in Carrier and Wei, arXiv:cond-mat/0403409), while its gaps are usually too narrow, and its spin splittings have had only one test against measurement (Sakano et al., arXiv:1205.3005)."}, "notes": ["The bands, and so the gap, were made self-consistent with spin–orbit coupling, with no atom moved.", "The crystal has an inversion, which with time reversal keeps every level twofold, so no band's spins are split.", "Coordinates of k are in the reciprocal axes of the conventional cell.", "The remaining notes are on the crystal's structure and ground state.", "The gap in r²SCAN is typically 20 to 30% too narrow, by our tests."], "structure": {"cell": {"a": 7.268, "b": 7.929, "c": 9.824, "alpha": 107.53, "beta": 110.82, "gamma": 94.74}, "sites": [["Ca", "2i", 0.0819, 0.3852, 0.328], ["Ca", "2i", 0.2418, 0.4187, 0.9652], ["H", "2i", 0.0055, 0.2464, 0.5981], ["H", "2i", 0.0764, 0.0432, 0.3771], ["H", "2i", 0.1277, 0.1302, 0.0834], ["H", "2i", 0.1504, 0.9344, 0.6488], ["H", "2i", 0.3072, 0.4933, 0.6897], ["H", "2i", 0.3379, 0.6475, 0.6272], ["H", "2i", 0.3588, 0.75, 0.9431], ["H", "2i", 0.3344, 0.0621, 0.9993], ["H", "2i", 0.3735, 0.9946, 0.572], ["H", "2i", 0.3946, 0.0705, 0.8586], ["H", "2i", 0.4134, 0.5945, 0.2983], ["H", "2i", 0.4366, 0.2966, 0.7764], ["H", "2i", 0.4679, 0.2724, 0.4607], ["B", "2i", 0.135, 0.7835, 0.0281], ["B", "2i", 0.1903, 0.7369, 0.2876], ["B", "2i", 0.3561, 0.029, 0.2876], ["O", "2i", 0.0017, 0.68, 0.3056], ["O", "2i", 0.0117, 0.869, 0.6059], ["O", "2i", 0.0812, 0.2405, 0.0706], ["O", "2i", 0.1427, 0.6694, 0.1214], ["O", "2i", 0.2168, 0.6988, 0.9102], ["O", "2i", 0.2342, 0.548, 0.609], ["O", "2i", 0.2408, 0.9692, 0.1186], ["O", "2i", 0.2581, 0.932, 0.3593], ["O", "2i", 0.3325, 0.6317, 0.3595], ["O", "2i", 0.3646, 0.2239, 0.3536], ["O", "2i", 0.3778, 0.1422, 0.9522], ["O", "2i", 0.4361, 0.0077, 0.6821], ["O", "2i", 0.4476, 0.4259, 0.8205]], "relaxed_in": "r²SCAN", "starting_structure": "a measured one from the Crystallography Open Database"}, "values": {"r²SCAN_gap_without_the_coupling_eV": 5.84, "r²SCAN_gap_with_the_coupling_eV": 5.84, "valence_top_at": "near k = (0.12, 0.21, 0.08)", "conduction_bottom_at": "Γ", "valence_spin_splitting_meV": 0, "valence_spin_splitting_coefficient_α_eV_Å": 0, "conduction_spin_splitting_meV": 0, "conduction_spin_splitting_coefficient_α_eV_Å": 0}, "ground_state": {"method": "r²SCAN", "program": "dft", "energy_above_hull_meV_per_atom": 2, "magnetic_order": "none"}, "notes_on_the_results": {"notes": ["Without the coupling, neither edge is a threefold level that lies clear of the other bands, so no split-off energy is given."]}, "run_times": {"this_property": ["r²SCAN+SOC single point with band energies (62 atoms, 36 k-points, with a search for the band edges over many further k-points): 47 s on 16 vCPUs (AMD EPYC)."]}}